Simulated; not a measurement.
{"formula": "BaLaPd10", "space_group": "Pmmm", "property": "relaxed structure and formation energy", "method": {"name": "r²SCAN", "program": "dft", "known_error": "On alloys and other crystals with few anions or none in our tests, it missed measured formation enthalpies by 0.05 eV per atom and volumes by 1.5% on average. Its competing phases and elements may have used any of our builds. Put on one zero, their energies agreed within 0.13 meV per atom in nine of ten, but about one magnetic run in fifty ended in another state."}, "notes": ["A learned potential took the relaxation's first steps, and DFT finished it. No distortion of lower symmetry was looked for, except any that an order of spins or orbitals brings, so the crystal may be unstable against one.", "The hull is built from a list of measured and predicted phases of these elements, in the same method. Most of those were relaxed by a learned potential and then loosely by DFT, which in a few left the potential's cell as it was.", "In our tests the cohesive energies of 22 transition metals missed by 0.4 eV per atom on average, and a compound carries its elements' errors in proportion.", "The states at the Fermi level are averaged over about 0.1 eV.", "A label such as Pd1 counts that element's sites, in the structure's order.", "Our list of phases has no other structure of this formula, so none was compared."], "values": {"formation_energy_eV_per_atom": -0.482, "energy_above_hull_meV_per_atom": 0, "cohesive_energy_eV_per_atom": 4.4, "band_gap_eV": 0.0, "states_at_fermi_level_per_eV_per_atom": 0.96, "unenhanced_sommerfeld_coefficient_mJ_per_K2_per_mol_of_atoms": 2.26, "density_g_per_cm3": 9.82, "volume_Å3_per_atom": 18.89, "magnetic_order": "none", "dimensions_of_bonding": 3, "is_polar": false, "nearest_neighbours_Å": {"Pd–Pd": 2.67, "La–Pd": 3.03, "Ba–Pd": 3.2}, "neighbours": {"Ba": "18 Pd at 3.20 to 3.55 Å", "La": "18 Pd at 3.03 to 3.51 Å", "Pd1": "8 Pd (4 at 2.67 and 4 at 2.68 Å) and 4 La at 3.51 Å [icosahedron]", "Pd2": "8 Pd (4 at 2.76 and 4 at 2.77 Å) and 4 Ba at 3.51 Å [icosahedron]", "Pd3": "9 Pd at 2.67 to 3.12 Å, 2 La at 3.10 Å and 1 Ba at 3.21 Å", "Pd4": "9 Pd (6 at 2.69 to 2.77 and 3 at 3.12 to 3.35 Å), 1 La at 3.03 Å and 2 Ba at 3.20 Å", "Pd5": "8 Pd at 2.68 to 2.76 Å, 2 La at 3.46 Å and 2 Ba at 3.55 Å [icosahedron]"}, "lowest_mixture_of_other_formulas": [{"formula": "BaPd5", "space_group": "P6/mmm", "share_of_atoms": 0.5, "formation_energy_eV_per_atom": -0.363, "structure_is_from": "the Materials Project"}, {"formula": "LaPd5", "space_group": "P6/mmm", "share_of_atoms": 0.5, "formation_energy_eV_per_atom": -0.594, "structure_is_from": "the Materials Project"}], "energy_above_that_mixture_meV_per_atom": -3}, "structure": {"cell": {"a": 4.423, "b": 5.44, "c": 9.418}, "sites": [["Ba", "1a", 0, 0, 0], ["La", "1g", 0, 0.5, 0.5], ["Pd", "1d", 0.5, 0, 0.5], ["Pd", "1f", 0.5, 0.5, 0], ["Pd", "2q", 0, 0, 0.3411], ["Pd", "2r", 0, 0.5, 0.178], ["Pd", "4v", 0.5, 0.2524, 0.2559]], "relaxed_in": "r²SCAN", "before_relaxation": {"source": "a calculated one from the Alexandria database", "space_group": "Pmmm", "cell": {"a": 4.478, "b": 5.482, "c": 9.506}, "sites": [["Ba", "1a", 0, 0, 0], ["La", "1g", 0, 0.5, 0.5], ["Pd", "1d", 0.5, 0, 0.5], ["Pd", "1f", 0.5, 0.5, 0], ["Pd", "2q", 0, 0, 0.342], ["Pd", "2r", 0, 0.5, 0.1793], ["Pd", "4v", 0.5, 0.2525, 0.2564]]}}, "notes_on_the_results": {"notes": ["The formation energy is relative to bcc Ba, double hcp La and fcc Pd (ferromagnetic in r²SCAN, unlike the real metal; the moments lower that metal by about 10 meV per Pd atom).", "The relaxed crystal is itself among the listed phases, one from Alexandria.", "No lower state came from starting with parallel or opposed spins."]}, "run_times": {"relaxation_and_ground_state": ["The learned potential PET-MAD, first guess at the structure, which DFT may not use (12 atoms): 15 s on 4 vCPUs (Intel Xeon).", "r²SCAN single point, 21 runs (12 atoms): from 11 s (144 k-points, light settings) to 39 s (144 k-points, spin-polarised, light settings) on 4 vCPUs (AMD EPYC), summing to 10 min.", "r²SCAN single point, 3 runs (12 atoms): from 10 s (392 k-points) to 19 s (144 k-points, spin-polarised, light settings) on 16 vCPUs (AMD EPYC), summing to 45 s.", "r²SCAN relaxation, 2 runs (12 atoms): 13 s (180 k-points, 5 steps) and 21 s (392 k-points, 4 steps) on 16 vCPUs (AMD EPYC).", "r²SCAN single point with band energies (12 atoms, 180 k-points, bands at 192 k-points): 13 s on 16 vCPUs (AMD EPYC).", "Together these used 67 vCPU-minutes."]}}